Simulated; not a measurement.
{"formula": "KSbBr2F4", "space_group": "P4_2/m", "property": "orbital make-up of the electronic states", "method": {"name": "r²SCAN, with Löwdin's projections of the states", "program": "our DFT code", "known_error": "In our tests on 61 crystals, our DFT code and VASP agreed within 0.05 eV on a centre and 1 point on a share nine times in ten, but another choice of orbitals often changes a share by 10 to 60% of itself, and typically moves a centre by 0.1 eV, or by 0.3 for an early metal's d and 0.7 for a metal's p."}, "notes": ["Our DFT code projects the states on free atoms' orbitals, made orthogonal by Löwdin's method, and our own script averages over energy, so counts and shares are approximate.", "A shell's centre is the mean energy of the middle 80% of its filled states, over all its element's atoms, and its marks are the means around their 10% and 90% points. Its count includes its share of the bonds, so a formally empty shell has one too.", "What a shell has below the lowest energy that is counted, as in the 2s bands of N, O and F, is left out, so its count can be short.", "Energies are from the valence-band top, and states are counted down to −12 eV, or −17 for K 3p and Sb 5s. A shell may have gaps between its marks, so its centre is a mean and needn't be a level. Weight in a distant band can pull a mark far out, and the centre too.", "The shares of the highest filled and the lowest empty state are means over any states that are degenerate with them. Those within 0.3 eV can differ, since a flatter band nearby can outweigh that state.", "The rest of the states lies in shells that aren't named, such as most elements' outer s, or in no orbital, as between the atoms. Most metals' empty p shells aren't projected on, so their neighbours' counts and shares take in part of that weight.", "These states are calculated without spin–orbit coupling, which would split Br 4p and Sb 5p.", "The remaining notes are on the crystal's structure and ground state.", "The gap of a halide in r²SCAN is typically 25 to 35% too narrow, by our tests."], "values": {"filled_shells": {"K 3p": {"electrons_per_atom": 6.0, "centre_eV": -10.91, "lower_mark_eV": -11.0, "upper_mark_eV": -10.9}, "Sb 5s": {"electrons_per_atom": 0.9, "centre_eV": -8.55, "lower_mark_eV": -12.3, "upper_mark_eV": -6.3}, "Sb 5p": {"electrons_per_atom": 1.1, "centre_eV": -4.61, "lower_mark_eV": -5.3, "upper_mark_eV": -1.7}, "Br 4p": {"electrons_per_atom": 5.3, "centre_eV": -0.75, "lower_mark_eV": -2.8, "upper_mark_eV": -0.2}, "F 2p": {"electrons_per_atom": 5.6, "centre_eV": -3.33, "lower_mark_eV": -5.5, "upper_mark_eV": -2.1}}, "shares_within_0.3_eV_of_the_valence_band_top_percent": {"Br 4p": 94, "F 2p": 5, "the rest": 1}, "shares_within_0.3_eV_of_the_conduction_band_bottom_percent": {"Sb 5s": 41, "F 2p": 25, "Br 4p": 23, "the rest": 12}, "shares_of_the_highest_filled_state_percent": {"Br 4p": 96, "F 2p": 3}, "shares_of_the_lowest_empty_state_percent": {"Sb 5s": 36, "F 2p": 23, "Br 4p": 21, "the rest": 20}}, "structure": {"cell": {"a": 6.196, "c": 10.94}, "sites": [["K", "2e", 0, 0, 0.25], ["Sb", "2c", 0, 0.5, 0], ["Br", "4j", 0.2979, 0.2282, 0], ["F", "8k", 0.1441, 0.664, 0.1247]], "relaxed_in": "r²SCAN", "starting_structure": "a calculated one, made by putting other elements into a structure from the Materials Project or the Crystallography Open Database and relaxing it with the learned potential PET-OMat"}, "ground_state": {"method": "r²SCAN", "program": "our DFT code", "energy_above_hull_meV_per_atom": 26, "magnetic_order": "none"}, "notes_on_the_results": {"notes": ["The highest energy at which K 3p holds most of the states is −10.87 eV, and the next band begins 2.45 eV above that."]}, "run_times": {"this_property": ["Our DFT code, r²SCAN single point with density of states (16 atoms, 48 k-points, 405-point k-mesh for the density of states): 28 s on 16 vCPUs (Intel Xeon)."]}}